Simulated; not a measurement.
{"formula": "CuMn2(PO4)2", "space_group": "P-1", "property": "relaxed structure and formation energy", "method": {"name": "r²SCAN+U (U = 1.7 eV on Mn)", "program": "dft", "known_error": "On oxides and halides with a U in our tests, it missed measured formation enthalpies by 0.03 eV per atom and volumes by 1% on average. Its competing phases and elements may have used any of our builds. Put on one zero, their energies agreed within 0.13 meV per atom in nine of ten, but about one magnetic run in fifty ended in another state."}, "notes": ["A learned potential took the relaxation's first steps, and DFT finished it. No distortion of lower symmetry was looked for, except any that an order of spins or orbitals brings, so the crystal may be unstable against one.", "The hull is built from a list of measured and predicted phases of these elements, in the same method. Most of those were relaxed by a learned potential and then loosely by DFT, which in a few left the potential's cell as it was.", "The energies of the metals with a U, and of O₂, F₂ and Cl₂, each have a shift that is fitted to measured formation enthalpies.", "A label such as O1 counts that element's sites, in the structure's order.", "The formation energy is relative to fcc Cu, Mn's fitted energy, black P (measured enthalpies usually start from red P or else from white P, which lies higher) and O₂'s fitted energy.", "Our list of phases has no other structure of this formula, so none was compared.", "r²SCAN binds monovalent Cu in oxides too weakly against divalent Cu and the metal, by about 0.1 eV for each Cu atom in our test against measurement. So it makes Cu₂O unstable against CuO and Cu, though the real one is stable.", "r²SCAN+U can choose the wrong magnetic order, or give one to a crystal that really has none."], "caution": "Some of these results are doubtful; see the notes after them.", "values": {"formation_energy_eV_per_atom": -2.227, "energy_above_hull_meV_per_atom": 0, "band_gap_eV": 1.04, "gap_is_direct": false, "least_direct_gap_eV": 1.1, "density_g_per_cm3": 3.93, "volume_Å3_per_atom": 11.82, "magnetic_order": "ferrimagnetic", "kind_of_order_is_decided_in_this_method": true, "net_moment_μB_per_formula_unit": 9.0, "dimensions_of_bonding": 3, "is_polar": false, "nearest_neighbours_Å": {"P–O": 1.52, "Cu–O": 1.92, "Mn–O": 2.1}, "neighbours": {"Cu": "4 O (2 at 1.92 and 2 at 1.98 Å) [CuO₄ square]", "Mn": "6 O (5 at 2.10 to 2.17 and 1 at 2.87 Å) [1 more O at 3.22 Å]", "P": "4 O (1 at 1.52, 1 at 1.54 and 2 at 1.56 Å)", "O1": "1 P at 1.52 Å and 2 Mn at 2.10 and 2.87 Å", "O2 and O3": "1 P at 1.56 Å, 1 Cu at 1.92 to 1.98 Å and 1 Mn at 2.15 to 2.17 Å", "O4": "1 P at 1.54 Å and 2 Mn at 2.14 and 2.15 Å"}, "shortest_distances_of_other_pairs_Å": {"Mn–P": 3.09, "Mn–Mn": 3.31, "Cu–Mn": 3.4}, "lowest_mixture_of_other_formulas": [{"formula": "Mn2P2O7", "space_group": "C2/m", "share_of_atoms": 0.846, "formation_energy_eV_per_atom": -2.459}, {"formula": "CuO", "space_group": "C2/c", "share_of_atoms": 0.154, "formation_energy_eV_per_atom": -0.845, "structure_is_from": "the Materials Project"}], "energy_above_that_mixture_meV_per_atom": -17}, "structure": {"cell": {"a": 4.818, "b": 5.439, "c": 6.585, "alpha": 72.63, "beta": 86.68, "gamma": 69.2}, "sites": [["Cu", "1a", 0, 0, 0], ["Mn", "2i", 0.2891, 0.2633, 0.3064], ["P", "2i", 0.3663, 0.3369, 0.7805], ["O", "2i", 0.1721, 0.6328, 0.6696], ["O", "2i", 0.235, 0.2222, -0.0057], ["O", "2i", 0.3217, 0.6637, 0.1668], ["O", "2i", 0.3936, 0.1478, 0.6409]], "relaxed_in": "r²SCAN+U (U = 1.7 eV on Mn)", "before_relaxation": {"source": "a calculated one from the Open Quantum Materials Database", "space_group": "P-1", "cell": {"a": 4.717, "b": 5.435, "c": 6.547, "alpha": 73.38, "beta": 85.8, "gamma": 69.77}, "sites": [["Cu", "1a", 0, 0, 0], ["Mn", "2i", 0.2925, 0.2675, 0.3118], ["P", "2i", 0.3693, 0.33, 0.7827], ["O", "2i", 0.1827, 0.6251, 0.6691], ["O", "2i", 0.2356, 0.224, 0.0022], ["O", "2i", 0.3082, 0.6717, 0.1729], ["O", "2i", 0.3823, 0.1356, 0.6465]]}}, "notes_on_the_results": {"notes": ["Through its 4 O, Cu shares corners with 4 Mn and 4 P. Through its 6 O, Mn shares edges with 1 Mn and 1 P, and corners with 2 Cu, 2 Mn (Mn–O–Mn 152°) and 4 P. Through its 4 O, P shares an edge with 1 Mn, and corners with 2 Cu and 4 Mn.", "The relaxed crystal is itself among the listed phases, one from OQMD.", "Occupations of the d shells' natural orbitals, out of 1 for each spin, with U = 1.7 eV on Mn: Mn, majority 1.00 × 2, 0.99 × 3 and minority 0.08, 0.06, 0.04, 0.02 × 2.", "The band gap is indirect, from the zone-boundary point k = (0, 0, 0.5) to a point near k = (−0.22, 0.42, 0.16). Both edges of the gap belong to the majority spin. The least direct gap within one spin lies at a point near k = (0.3, 0.51, 0.52). Here k is in the reciprocal axes of the conventional cell.", "The crystal has moments on Cu, which has no U, and in our tests on such compounds the gap in r²SCAN+U was typically a third of HSE06's."]}, "run_times": {"relaxation_and_ground_state": ["The learned potential PET-OMat, first guess at the structure, which DFT may not use (13 atoms): 9 s on 4 vCPUs (AMD EPYC).", "r²SCAN+U single point (13 atoms, 64 k-points, spin-polarised): 19 s on 4 vCPUs (AMD EPYC).", "r²SCAN+U single point, 30 runs (spin-polarised): from 5 s (13 atoms, 96 k-points, light settings) to 30 s (26 atoms, 160 k-points) on 16 vCPUs, summing to 7.0 min.", "r²SCAN+U relaxation, 3 runs (spin-polarised, 6 steps): from 13 s (13 atoms, 75 k-points) to 17 s (13 atoms, 120 k-points) on 16 vCPUs (AMD EPYC), summing to 46 s.", "r²SCAN+U single point with band energies, 3 runs (13 atoms, 320 k-points, spin-polarised): from 17 s (bands at 30 k-points) to 28 s (bands at 239 k-points) on 16 vCPUs (AMD EPYC), summing to 66 s.", "Together these used 2.4 vCPU-hours."]}}